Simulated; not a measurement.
{"formula": "Ag2MnSe3", "space_group": "C2/c", "property": "magnetic ground state among collinear orders", "method": {"name": "r²SCAN", "program": "dft", "known_error": "On metals of V to Ni other than oxides and halides in our tests, it told rightly whether a magnet has a net moment or is an antiferromagnet in 82 of 96, made strong magnets' net moments 14% too large on average, and gave moments to 13 of 22 that have no magnetic order. Its competing phases and elements may have used any of our builds. Put on one zero, their energies agreed within 0.13 meV per atom in nine of ten, but about one magnetic run in fifty ended in another state."}, "notes": ["The moments are spins alone, and a site's is that within a sphere whose radius is about 0.4 of its atom's shortest bond.", "A label such as Se1 counts that element's sites, in the structure's order.", "The polarisation is averaged over about 0.1 eV.", "Moments that are too large can reverse the polarisation's sign, as they do in iron.", "In our tests r²SCAN made most magnetic metals' net moments too large, a few by over half. A weak moment can be several times too large, and even a large one may not be real.", "Without a U, r²SCAN can turn an insulating sulfide or selenide with moments into a metal, as r²SCAN did GaV₄S₈ in our tests, though most such metals had no gap in HSE06 either."], "caution": "Some of these results are doubtful; see the notes after them.", "structure": {"cell": {"a": 11.545, "b": 6.772, "c": 7.007, "beta": 106.43}, "sites": [["Ag", "8f", 0.1631, 0.1303, 0.5579], ["Mn", "4e", 0, 0.5883, 0.25], ["Se", "4e", 0, 0.9615, 0.25], ["Se", "8f", 0.1516, 0.469, 0.0789]], "relaxed_in": "r²SCAN", "starting_structure": "a calculated one from the Alexandria database"}, "values": {"magnetic_order": "ferromagnetic", "kind_of_order_is_decided_in_this_method": true, "net_moment_μB_per_formula_unit": 3.41, "magnetisation_T": 0.3, "site_moments_μB": {"Ag": -0.04, "Mn": 3.73, "Se1": -0.1, "Se2": -0.15}, "spin_polarisation_at_fermi_level_percent": 60, "list_of_orders": [{"order": "parallel spins", "energy_meV_per_magnetic_atom": 0}, {"order": "spins opposed in none of the Mn–Mn pairs at 3.70 Å and half at 6.24 Å", "energy_meV_per_magnetic_atom": 8.5}, {"order": "spins opposed in half of the Mn–Mn pairs at 3.70 Å and half at 6.24 Å", "energy_meV_per_magnetic_atom": 24}, {"order": "spins opposed in none of the Mn–Mn pairs at 3.70 Å and all at 6.24 Å", "energy_meV_per_magnetic_atom": 24}, {"order": "spins opposed in all of the Mn–Mn pairs at 3.70 Å and half at 6.24 Å", "energy_meV_per_magnetic_atom": 40}]}, "ground_state": {"method": "r²SCAN", "program": "dft", "energy_above_hull_meV_per_atom": 70}, "notes_on_the_results": {"notes": ["By their coarse meshes of k-points, the list's energies can be several meV off.", "The crystal's relaxation moved far from the starting structure.", "This is the lowest state found from 15 collinear starts. The list's distances and energies, per Mn, are from rougher runs with fewer k-points, on the structure relaxed from parallel spins. With the two compared states relaxed and with the full k-points, the best other state lies 10.3 meV per Mn higher. The list leaves out further states, from +31 up."]}}